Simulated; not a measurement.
{"formula": "Mg2SnSiAs4", "space_group": "I-4", "property": "point defect", "of": {"defect": "interstitial H"}, "method": {"name": "r²SCAN+rVV10 supercell at one k-point, searched from several starting structures in PBEsol, corrected for its size, and set against HSE06's band edges", "program": "VASP 6.6.1, with our DFT code for the band edges and the permittivity, and pydefect 0.10.1 for the correction", "known_error": "Hydrogen's levels were 0.07 eV from measured ones on average in eight semiconductors; formation energies were 0.5 eV off for Schottky and Frenkel pairs, nearly all in halides, and a like calculation of neutral oxygen vacancies was 0.8 eV off."}, "notes": ["Charges from +1 to −1 were calculated, in a supercell of 48 atoms whose images lie 11.0 Å apart. There, at one mean-value k-point, away from Γ, VASP relaxed ten defect structures with PBEsol, and then, with r²SCAN+rVV10, the best at each charge that the defect held. A relaxation stops, often at its first step in the second functional, once it is predicted to gain under 4 meV more in the first or 8 meV in the second, and that gain is counted. One that runs out of steps may have up to 50 meV left. The size correction (after Kumagai and Oba) uses a static permittivity of 11.3 to 11.8 by axis.", "H₂ is taken as no richer than at 1000 K and 1 bar, and all else is at 0 K.", "Only its likeliest places were calculated, so a lower one may have been missed. Only the nearest neighbours are listed, so longer bonds may be left out.", "The remaining notes are on the crystal's structure and ground state.", "The gap in r²SCAN+rVV10 is typically 20 to 30% too narrow, by our tests."], "caution": "Some of these results are doubtful; see the notes after them.", "values": {"host_band_gap_eV": 1.89, "stable_charges": [1, -1], "further_charges_may_be_stable": true, "transition_levels": [{"charges": "+1/-1", "above_valence_band_eV": 1.09, "below_conduction_band_eV": 0.8}], "formation_energy_with_fermi_level_at_valence_band_top_eV": {"+1": 0.7, "-1": 2.89}, "formation_energy_with_fermi_level_in_mid_gap_eV": 1.65, "growth_for_these_energies": {"favours_the_defect": "most", "chemical_potentials_from_elements_at_0_K_eV": {"H": -0.71}, "in_equilibrium_with": ["H₂ gas at 1000 K and 1 bar"]}}, "structure": {"cell": {"a": 5.979, "c": 11.294}, "sites": [["Mg", "2a", 0, 0, 0], ["Mg", "2c", 0, 0.5, 0.25], ["Sn", "2b", 0, 0, 0.5], ["Si", "2d", 0, 0.5, 0.75], ["As", "8g", 0.2297, 0.268, 0.8665]], "relaxed_in": "r²SCAN+rVV10", "starting_structure": "a calculated one from the Open Quantum Materials Database"}, "ground_state": {"method": "r²SCAN+rVV10", "program": "our DFT code", "energy_above_hull_meV_per_atom": 3, "magnetic_order": "none"}, "notes_on_the_results": {"notes": ["Aligned by the mean electrostatic potential, HSE06's valence-band top lies 0.19 eV below r²SCAN+rVV10's, and its conduction-band bottom 0.12 eV above r²SCAN+rVV10's, whose gap is 1.58 eV with the supercell's settings. These values leave out spin–orbit coupling, which narrows the ground state's gap by 0.06 eV. Unless it is said below, a deep level stays put while those edges move, so its depth changes by that edge's shift.", "The level (+1/−1) is where those two charges cross, but the charge 0 may be stable between them, since the search for a trapped electron found only one that has at most a quarter of its orbital on any one atom, and whose depth this method can't give. The charge of −1 may not be stable at all, since the state at a charge of 0 may lie lower.", "At a charge of +1, it has 1 As at 1.52 Å. At a charge of −1, it has 1 Si at 1.56 Å, and one Si atom has moved 0.8 Å towards it.", "These further numbers aren't settled. By r²SCAN+rVV10's own states, at +1, 0 and −1, (+1/0) lies 0.02 eV inside the conduction band. A carrier in a wide orbital is counted from its band edge there, and moves with it from r²SCAN to HSE06. The energy of an electron in a wide orbital depends on the cell. At its one k-point, the perfect crystal's lowest empty level lies 0.39 eV above the conduction-band bottom. At a charge of 0 the search for a trapped electron found one that is bound by 0.13 eV, but only 19% of it lies on its leading atom. The distortion that traps the electron costs 0.50 eV, so that its light would peak at 1.26 eV."]}, "run_times": {"this_property": ["Our DFT code, r²SCAN single point, 2 runs (8 atoms): 8 s (4×4×4 k-mesh) and 13 s (200 k-points) on 4 vCPUs (AMD EPYC).", "Our DFT code, r²SCAN single point with band energies, 2 runs (8 atoms, 4×4×4 k-mesh): 10 s (bands at 18 k-points) and 19 s (bands at 62 k-points) on 4 vCPUs (AMD EPYC).", "Our DFT code, HSE06 single point with band energies (8 atoms, 4×4×4 k-mesh, bands at 3 k-points): 59 s on 16 vCPUs (AMD EPYC).", "Our DFT code, r²SCAN single point with band energies (8 atoms, 5×5×5 k-mesh, bands at 4 k-points): 9 s on 4 vCPUs (AMD EPYC).", "Our DFT code, r²SCAN DFPT Γ-point phonons, permittivity and Born charges with their ground state (8 atoms, 75 k-points, 7×7×7 k-mesh for the density and further k-points of its own for the field's response): 69 s on 16 vCPUs (AMD EPYC).", "pydefect, finite-size charge corrections, 16 runs: 2 to 3 s each on 4 vCPUs (AMD EPYC), summing to 34 s.", "Its runs, timed or not, include those on the perfect crystal, and any on an element, but not those behind its hull of competing phases."]}}